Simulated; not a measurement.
{"formula": "Cr2Ni5Ir", "space_group": "Pbam", "property": "magnetic ground state among collinear orders", "method": {"name": "r²SCAN", "program": "dft", "known_error": "On metals of V to Ni other than oxides and halides in our tests, it told rightly whether a magnet has a net moment or is an antiferromagnet in 82 of 96, made strong magnets' net moments 14% too large on average, and gave moments to 13 of 22 that have no magnetic order. Its competing phases and elements may have used any of our builds. Put on one zero, their energies agreed within 0.13 meV per atom in nine of ten, but about one magnetic run in fifty ended in another state."}, "notes": ["The moments are spins alone, and a site's is that within a sphere whose radius is about 0.4 of its atom's shortest bond.", "A label such as Ni1 counts that element's sites, in the structure's order.", "The values with spin–orbit coupling rest on a further run, with no atom moved and the spins started along c. All the others leave it out.", "The polarisation is averaged over about 0.1 eV.", "Moments that are too large can reverse the polarisation's sign, as they do in iron.", "r²SCAN puts the magnetic metals Cr, Fe and Co too low in energy beside many of their compounds, so one that has been made can seem unstable, most of all where that element is among its competing phases.", "In our tests r²SCAN made most magnetic metals' net moments too large, a few by over half. A weak moment can be several times too large, and even a large one may not be real."], "caution": "Some of these results are doubtful; see the notes after them.", "structure": {"cell": {"a": 5.075, "b": 10.134, "c": 3.582}, "sites": [["Cr", "4g", 0.2472, 0.1258, 0], ["Ni", "2b", 0, 0, 0.5], ["Ni", "4g", 0.2452, 0.8719, 0], ["Ni", "4h", 0.0005, 0.2493, 0.5], ["Ir", "2d", 0, 0.5, 0.5]], "relaxed_in": "r²SCAN", "starting_structure": "a calculated one from the Alexandria database"}, "values": {"magnetic_order": "ferrimagnetic", "kind_of_order_is_decided_in_this_method": true, "net_moment_μB_per_formula_unit": 3.43, "magnetisation_T": 0.43, "site_moments_μB": {"Cr": 2.51, "Ni1": -0.32, "Ni2": -0.34, "Ni3": -0.26, "Ir": -0.49}, "spin_polarisation_at_fermi_level_percent": 79, "with_spin_orbit": {"sizes_of_spin_moments_μB": {"Cr": 2.51, "Ni": 0.28, "Ir": 0.48}, "net_spin_moment_μB_per_formula_unit": 3.55}, "without_it_on_the_same_k_points": {"sizes_of_spin_moments_μB": {"Cr": 2.52, "Ni": 0.3, "Ir": 0.49}, "net_spin_moment_μB_per_formula_unit": 3.45}, "list_of_orders": [{"order": "parallel spins on Cr with Ni1 and Ni2 opposed", "energy_meV_per_magnetic_atom": 0}, {"order": "spins opposed in all of the Cr–Cr pairs at 3.58 Å and none at 5.06 Å", "energy_meV_per_magnetic_atom": 55}, {"order": "spins opposed in 15% of the Cr–Cr pairs at 3.58 Å and 35% at 5.06 Å", "energy_meV_per_magnetic_atom": 75}, {"order": "spins opposed in 3/5 of the Cr–Cr pairs at 3.58 Å and 3/5 at 5.06 Å", "energy_meV_per_magnetic_atom": 90}]}, "ground_state": {"method": "r²SCAN", "program": "dft", "energy_above_hull_meV_per_atom": 29}, "notes_on_the_results": {"notes": ["By their coarse meshes of k-points, the list's energies can be several meV off.", "This is the lowest state found from 16 collinear starts. The list's distances and energies, per Cr, are from rougher runs with fewer k-points, on the structure relaxed from parallel spins. With the two compared states relaxed and with the full k-points, the best other state whose large spins aren't parallel lies 53 meV per Cr higher. The list leaves out further states, from +95 up."]}}